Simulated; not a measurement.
{"step": "CH3OH* → CH2OH* + H*", "covered_by": "F*, 12 in the cell, or 11.9 a nm²", "face": "Rh(111)", "about": "Part of a network of reactions for the thermal atomic layer deposition of Rh on itself. The slab was cut from the crystal at rev-vdW-DF2's lattice (a = 3.811 Å), and is 6.6 Å thick, with its lowest 50% of atoms held. In rev-vdW-DF2's tests of this slab with Cl, CO and an adatom, a finer k-mesh than the energies' moved an energy of adsorption by up to 0.01 eV (0.6%), a wider cell (where the site was the same) by 0.04 eV (2.1%), and more held layers by 0.06 eV (3.0%), where the percentages are of those energies' mean size. The clean slab has no moment in rev-vdW-DF2, but r²SCAN+rVV10 has a magnetic state that is 3 meV an atom lower, which isn't used.", "method": "Plane-wave PAW DFT in our DFT code. rev-vdW-DF2 made the structures and vibrations, from starts that learned potentials proposed, and r²SCAN+rVV10, optB88-vdW and RPBE are single points on those structures. optB88-vdW is close kin to rev-vdW-DF2, so their agreement shows little. RPBE has no dispersion, so it binds large fragments too weakly, to the slab and to each other. A star marks what is adsorbed. Energies are electronic, with no zero-point energy unless they say so. PET-MAD ran with D3 dispersion. The slab is Rh64, with its lowest 32 atoms held, in a cell of 1.01 nm² by 25 Å, with a dipole correction. Its k-mesh is 2×2 shifted for structures and 3×3 shifted for energies, which are extrapolated from a Gaussian smearing of 0.2 eV. Each energy had a search for lower electronic states. rev-vdW-DF2's also tested for a magnet, and the other methods have spin only where it found one. In a bond or a structure the slab's atoms are marked (s) and the layer's (l), and z is from the slab's highest atom under the layer alone. Atoms count as bonded within 1.22 times the sum of their covalent radii plus 0.1 Å, and hollows of different stacking aren't told apart. Wavenumbers are with the slab held still, so by the reduced mass the stretch of a bond to one of its atoms is too low, by up to about half where that atom is much the lighter. The layer is held still too, so the stretch of a heavy atom's bond to one of its light atoms can be several times too low. The layer's copies are spectators, and whatever the equation names is added to them. Every structure has that same count, which stay whole on the slab but are arranged anew, and its energy is taken against the layer alone, as its own search arranged it, which needn't be the lowest way. What is added can squeeze the spectators into the rest of a small cell, which can cost more than on a wide face at this coverage. Only a metal atom that is added, bare or in a complex, may bond to spectators, and not if one of its ligands is their like. Any other bond to one counts as another species, and so as another step. Whether such a layer would form, or last at a process's temperature, isn't tested here. Each reactant and product is at its lowest found, in a cell of its own with the whole layer.", "the_layer_alone_in_rev-vdW-DF2": {"copies_by_their_bonds": {"F to 2 Rh": 6, "F to 1 Rh": 4, "F to 3 Rh": 2}}, "search": "The learned potential PET-MAD began 36 scans and 80 guesses with the bonds half made, tried tops in 112 further arrangements of the spectators, and refined the lowest. DFT tried 2 of its lowest paths, and a lower one may exist. Moves between sites, of the spectators too, are taken to be faster than the step.", "known_errors": ["Against 15 barriers of small molecules on Ru, Rh, Ir and NiAl, derived from measurements (three are those of functionals that match molecular beams, one of them RPBE), the mean absolute error was 0.41 eV (46% of the mean size) in rev-vdW-DF2, 0.50 (55%) in r²SCAN+rVV10, 0.35 (39%) in optB88-vdW and 0.16 (18%) in RPBE. On average rev-vdW-DF2 put the 7 from the gas 0.56 eV (77%) too low, the 5 splittings on the surface 0.29 eV (31%) too low and the 3 recombinations 0.28 eV (22%) too high. In rev-vdW-DF2, 29 differences between them of over 0.2 eV (0.87 on average) were 58% off, and 86% had the right sign. So rev-vdW-DF2 missed our pass mark (0.2 eV and 25%, with differences under 50% off and 85% right in sign). RPBE met it. Trends between faces are barely tested. No measured case had a halogen, a precursor or a large ligand, or was on Mo or a silicide.", "That check is of clean faces. Among spectators only two values were checked, water's binding among O on Ru and CO's barrier to burning among O on Rh (with 0.44 of a layer, against the measured 0.5), and the mean absolute error was 0.18 eV (20% of the mean size) in rev-vdW-DF2, 0.33 (37%) in r²SCAN+rVV10, 0.18 (21%) in optB88-vdW and 0.27 (30%) in RPBE. These are too few for a pass.", "A lower arrangement may exist. A fragment that is no step's reactant has seldom had such a start.", "Of 161 random states and tops on covered faces, a search twice as long from another seed found one lower by over 0.1 eV for 29 (18%), by 1.12 eV at most, and only a higher one for 25. It found one for 1 of the 2 that had none.", "In 14 random cases with no spin in the narrower cells, VASP's r²SCAN+rVV10 gave the saddles' heights over their two ends within 0.008 eV of this program's on average (1.0% of their mean size), and 0.04 eV at worst."], "outcome": "On the lowest proposed path DFT couldn't converge this step's saddle, so the barrier is only an estimate, which may be too high or too low. The top is no stationary point: DFT relaxed it with its reacting coordinates held where PET-MAD's path was highest, and with springs on any other bond within the adsorbate that was about to part. ", "top_above_the_reactants_eV": {"clean": {"rev-vdW-DF2": 0.68, "r²SCAN+rVV10": 0.65, "optB88-vdW": 0.79, "RPBE": 0.89}}, "top_above_the_free_molecule_eV": {"clean": {"rev-vdW-DF2": 0.02, "r²SCAN+rVV10": -0.18, "optB88-vdW": 0.1, "RPBE": 0.86}}, "top_above_the_products_eV": {"clean": {"rev-vdW-DF2": 0.81, "r²SCAN+rVV10": 0.86, "optB88-vdW": 0.83, "RPBE": 0.78}}, "reaction_energy_eV": {"covered": {"rev-vdW-DF2": 0.37, "r²SCAN+rVV10": 0.45, "optB88-vdW": 0.43, "RPBE": 0.21, "range": "0.24 eV, 66% of their mean size (0.08 eV without RPBE)", "signs": "agree"}, "clean": {"rev-vdW-DF2": -0.13, "r²SCAN+rVV10": -0.22, "optB88-vdW": -0.04, "RPBE": 0.12}}, "in_rev-vdW-DF2": {"apart": {"CH3OH*": "O to 1 Rh", "CH2OH*": "it lies clear of the slab", "H*": "H to 3 Rh"}, "at_the_top": {"bonds_to_the_slab_Å": {"C1–Rh(s)": [2.24], "H2–Rh(s)": [1.62], "O5–Rh(s)": [2.18]}, "own_bonds_Å": {"C1–H3": 1.1, "C1–H4": 1.1, "C1–O5": 1.4, "O5–H6": 1.03}, "bader_charge_e": 0.46, "bader_charges_e": {"C1": 0.37, "H2": 0.17, "H3": 0.13, "H4": 0.15, "O5": -1.0, "H6": 0.64}, "work_function_eV": {"the_layer_alone": 8.14, "with_it": 7.33}, "wavenumbers_cm-1": "713i 193 238 286 297 447 597 814 973 996 1135 1186 1391 1411 1718 2672 2952 3059", "to_the_nearest_spectators_Å": ["H6–F(l) 1.49", "H2–F(l) 1.78", "H4–F(l) 2.10"], "structure_Å": "C1 0.00 0.00 2.16; H2 -0.34 -1.34 1.40; H3 -0.32 -0.72 2.93; H4 1.03 0.35 2.32; O5 -0.90 1.07 2.07; H6 -1.83 0.64 2.22; Rh(s) 0.19 -0.66 0.03; Rh(s) -1.07 1.59 -0.04; F(l) -2.77 -0.47 1.92; F(l) -1.12 -2.86 1.89; F(l) 2.90 0.85 1.51"}}, "notes": ["CH2OH* is bound differently on the clean face (C to 1 Rh; O to 1 Rh), so the two faces' values are of unlike states."], "doubts": ["The barrier to getting through the layer from the gas has no estimate here, and may be what limits this step.", "Some of these results are doubtful; see the notes after them."], "notes_on_the_results": {"doubts": ["CH2OH* has no bond to the surface, but a Bader charge of +0.77 e in rev-vdW-DF2. The energy of such a transfer of charge depends on the cell's area, and these functionals tend to overstate it."]}, "run_times": ["a search for a fragment's layers with the learned potential PET-MAD (88 atoms): 1,709 s on 16 vCPUs (AMD EPYC).", "anneals by molecular dynamics, and relaxations with a learned potential, and not DFT (76 atoms): 104 s on one shared H100.", "relaxations with a learned potential, and not DFT (76 atoms): 2 s on one shared H100.", "rev-vdW-DF2 relaxation of a slab in our DFT code, 4 runs (76 atoms): 58 to 104 s each on 16 vCPUs (AMD EPYC).", "rev-vdW-DF2 single point on a slab in our DFT code, with a search for lower electronic states, 4 runs (76 to 82 atoms): 35 to 1,778 s each on 16 vCPUs (AMD EPYC, Intel Xeon).", "a search for a fragment's poses with the learned potential PET-MAD (70 atoms): 238 s on 16 vCPUs (AMD EPYC).", "a search for a step's saddles with the learned potential PET-MAD, 2 runs (70 to 82 atoms): 1,145 to 5,639 s each on 16 vCPUs (AMD EPYC).", "a search for a fragment's poses among spectators with the learned potential PET-MAD (82 atoms): 372 s on 16 vCPUs (Intel Xeon).", "rev-vdW-DF2 search for a saddle and its ends in our DFT code, with the learned potential PET-MAD choosing the steps (82 atoms): 6,715 s on 16 vCPUs (Intel Xeon).", "r²SCAN+rVV10 single point on a slab in our DFT code, with a search for lower electronic states, 2 runs (76 to 82 atoms): 178 to 294 s each on 16 vCPUs (AMD EPYC, Intel Xeon).", "optB88-vdW single point on a slab in our DFT code, with a search for lower electronic states, 2 runs (76 to 82 atoms): 57 to 105 s each on 16 vCPUs (AMD EPYC).", "RPBE single point on a slab in our DFT code, with a search for lower electronic states, 2 runs (76 to 82 atoms): 43 to 100 s each on 16 vCPUs (AMD EPYC, Intel Xeon).", "rev-vdW-DF2 force constants of an adsorbate by finite differences in our DFT code (82 atoms): 614 s on 16 vCPUs (AMD EPYC)."]}